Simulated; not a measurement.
{"formula": "OsBe3", "space_group": "I4/mmm", "property": "spin–orbit splittings at the band edges", "method": {"name": "r²SCAN with spin–orbit coupling", "program": "dft", "known_error": "In our tests on 11 semiconductors with no atom heavier than tellurium, r²SCAN's split-off energies were typically 5% under the measured ones (in Carrier and Wei, arXiv:cond-mat/0403409), while its gaps are usually too narrow, and its spin splittings have had only one test against measurement (Sakano et al., arXiv:1205.3005)."}, "notes": ["The bands, and so the gap, were made self-consistent with spin–orbit coupling, with no atom moved.", "The crystal has an inversion, which with time reversal keeps every level twofold, so no band's spins are split.", "Coordinates of k are in the reciprocal axes of the conventional cell.", "The remaining notes are on the crystal's structure and ground state.", "In an intermetallic compound, boride, carbide or silicide of a transition metal, the gap in r²SCAN can be too wide as well as too narrow."], "structure": {"cell": {"a": 3.175, "c": 7.505}, "sites": [["Os", "2a", 0, 0, 0], ["Be", "2b", 0, 0, 0.5], ["Be", "4d", 0, 0.5, 0.25]], "relaxed_in": "r²SCAN", "starting_structure": "a calculated one, made by putting other elements into a structure from the Materials Project or the Crystallography Open Database and relaxing it with the learned potential PET-OMat"}, "values": {"r²SCAN_gap_without_the_coupling_eV": 0.07, "r²SCAN_gap_with_the_coupling_eV": 0.17, "valence_top_at": "near k = (0.21, 0.21, 0)", "conduction_bottom_at": "near k = (0.23, 0, 1)", "valence_spin_splitting_meV": 0, "valence_spin_splitting_coefficient_α_eV_Å": 0, "conduction_spin_splitting_meV": 0, "conduction_spin_splitting_coefficient_α_eV_Å": 0}, "ground_state": {"method": "r²SCAN", "program": "dft", "energy_above_hull_meV_per_atom": 8, "magnetic_order": "none"}, "notes_on_the_results": {"notes": ["Without the coupling, neither edge is a threefold level that lies clear of the other bands, so no split-off energy is given.", "The remaining notes are on the crystal's structure and ground state.", "The crystal lies 8 meV per atom above another structure of this formula, one from our own calculations in space group Pmmn."]}, "run_times": {"this_property": ["r²SCAN+SOC single point with band energies (4 atoms, 400 k-points, with a search for the band edges over many further k-points): 4 s on 4 vCPUs (AMD EPYC)."]}}